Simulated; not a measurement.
{"reaction": "ZrCp2Cl2 + H2O → ZrCpCl2(OH) + CpH", "what": "Exchange of Cp in dichlorobis(cyclopentadienyl)zirconium with H2O, in the gas", "ligands": {"Cp": "cyclopentadienyl", "OH": "hydroxo"}, "about": "Each species is calculated as one uncharged molecule in vacuum, in its lowest form found, whatever its form in a real solid, liquid or vapour. Molecules are chosen to fill series, and some have never been made.", "series": ["Exchange of Cp in MCp2Cl2 with H2O, in the gas", "Exchange of Cp in ZrCp2Cl2 with a co-reactant, in the gas"], "method": {"program": "The DFT code, in Gaussian basis sets, with all electrons and scalar relativity (X2C).", "structures": "Shapes, conformers and spins were searched with the learned potential OrbMol-v2. The lowest few of each spin were then relaxed in PBE0-D3(BJ), which also gave the harmonic vibrations. That used x2c-TZVPPall on C and H, and the energies' basis on other atoms.", "energies": "Single points on those structures, each with a search for lower electronic states, in x2c-TZVPPall (quadruple zeta from K on) with added diffuse functions, and with no counterpoise correction. Open shells are unrestricted, and so is a singlet where that lowers it. Each species has the spin that is lowest in ωB97M-V, which is the main method. ωB97M(2) is a double hybrid.", "CCSD(T)": "On restricted Hartree–Fock orbitals, in x2c-TZVPPall, plus MP2's change on going to x2c-QZVPPall with added diffuse functions. Hf to Hg instead have cc-pwCVTZ-PP and cc-pwCVQZ-PP, with core potentials. The valence is correlated, with any shells just under it, and the rest is frozen. It isn't extrapolated to a complete basis.", "thermal_terms": "An ideal gas at 1 bar, of rigid rotors with PBE0-D3(BJ)'s unscaled harmonic vibrations. The entropy of modes under about 100 cm⁻¹ is damped by Grimme's formula. Only one conformer counts, so entropies and free energies of floppy molecules are rough. All the methods share these terms, and the spin–orbit shift.", "charges_and_bond_orders": "Intrinsic charges and spin populations come from the DFT code's own form of intrinsic atomic orbitals, and bond orders are Wiberg–Mayer indices in similar orbitals.", "spin_orbit_coupling": "Its shift is that of self-consistent two-component PBE0, in a triple-zeta basis with spin–orbit core potentials on heavy atoms. A light degenerate radical has its first-order lowering instead, and a free F, Cl or Br atom has its hydride's shift plus that lowering (an atom's from the DFT code's built-in PBE atom)."}, "check_against_measurements": "This reaction counts as unchecked, as the check had too few cases like it. On 30 measured exchange enthalpies (nearly all the mean, per ligand, of replacing all of a centre's halides, methyls or hydrides with HF or water), ωB97M-V is off by a mean of 5 kJ/mol (11%), and passes the marks that were set beforehand.", "check_of_the_search": "Of 139 random reactions that were searched again, with 2.5 times the effort and other random starts, 0 of 263 species and 2 of 32 saddles came out over 4 kJ/mol lower. The largest fall in a barrier was 41 kJ/mol (13%). The reaction enthalpies moved by a mean of 0.1 kJ/mol (0.04%). That leaves out 1 whose repeat hadn't ended.", "products_less_reactants": {"enthalpy_at_298_K_kJ_per_mol": {"ωB97M-V": 28.4, "PBE0-D3(BJ)": 31.0, "r²SCAN-D4": 18.2, "ωB97M(2)": 36.9, "CCSD(T)": 34.1}, "agreement": "The 5 values agree on its sign. They span 19 kJ/mol, or 66% of ωB97M-V's.", "its_parts_kJ_per_mol": {"ωB97M-V electronic energy": 34.0, "spin–orbit shift": 0.0, "PBE0-D3(BJ) zero-point energy": -3.5, "heating to 298 K": -2.1}, "PBE0-D3(BJ)_entropy_at_298_K_J_per_mol_K": 52, "ωB97M-V_Gibbs_energy_at_1_bar_kJ_per_mol": {"298 K": 13, "500 K": 2, "700 K": -9}, "D3(BJ)_dispersion's_part_of_PBE0's_value_kJ_per_mol": 19.5}, "barrier": {"path": "One step, in the reactant's spin, in which one molecule of the co-reactant binds to the centre, and passes a hydrogen to the leaving ligand's donor atom. No other mechanism was searched, and one may be faster. Any complex of the two reactants isn't calculated here. Where a Lewis acid meets a base such as NH3 or H2O, the barrier from their complex can be higher by 100 kJ/mol or more.", "search": "It's the lowest found in 24 tries with the learned potential OrbMol-v2, refined in PBE0-D3(BJ). Only the potential's own saddle, which lies close by, was followed downhill to both sides.", "check_against_measurements": "This kind of step is unchecked, as the check had no such case. A check on 9 measured activation energies (of β-hydride elimination from alkyls of B, Al and Ga, and of the decay of SiH4, Si2H6 and GeH4) missed its marks, as only 5 gave a saddle in PBE0. With ωB97M-V added for such saddles, 9 of the same cases give one, and ωB97M-V is off by a mean of 10 kJ/mol (6.3%), and most on Si2H6, whose saddle lies under its products. Its changes between like molecules are 83% off, and too few are clear for a verdict.", "from_the_separate_reactants_to_the_saddle_without_tunnelling": {"enthalpy_at_298_K_kJ_per_mol": {"ωB97M-V": 94.4, "PBE0-D3(BJ)": 85.1, "r²SCAN-D4": 69.6, "ωB97M(2)": 102.2, "CCSD(T)": 102.3}, "agreement": "The 5 values agree on its sign. They span 33 kJ/mol, or 35% of ωB97M-V's.", "its_parts_kJ_per_mol": {"ωB97M-V electronic energy": 107.5, "spin–orbit shift": 0.0, "PBE0-D3(BJ) zero-point energy": -9.0, "heating to 298 K": -4.1}, "PBE0-D3(BJ)_entropy_at_298_K_J_per_mol_K": -144, "ωB97M-V_Gibbs_energy_at_1_bar_kJ_per_mol": {"298 K": 137, "500 K": 167, "700 K": 197}, "D3(BJ)_dispersion's_part_of_PBE0's_value_kJ_per_mol": -8.7}, "saddle_in_PBE0-D3(BJ)": {"imaginary_wavenumber_cm⁻¹": 1106, "breaking": [{"bond": "O–H", "length_Å": 1.302, "order": 0.35}, {"bond": "Zr–C", "length_Å": 3.728, "order": 0.04}], "forming": [{"bond": "C–H", "length_Å": 1.342, "order": 0.42}, {"bond": "Zr–O", "length_Å": 2.077, "order": 0.63}], "moving_hydrogen's_intrinsic_charge_e": 0.32, "centre's_intrinsic_charge_e": 1.39, "atoms_Å": "Zr 0.000 0.000 0.000; C -0.358 -0.959 -2.264; C -1.514 -0.198 -1.969; C -2.198 -0.834 -0.917; C -1.456 -1.973 -0.544; C -0.321 -2.054 -1.384; H 0.389 -0.709 -3.001; H -1.799 0.726 -2.447; H -3.101 -0.483 -0.444; H -1.710 -2.662 0.245; H 0.462 -2.793 -1.322; C 2.486 -1.389 2.406; C 1.219 -0.791 2.688; C 0.232 -1.619 2.162; C 0.862 -2.823 1.688; C 2.210 -2.707 1.874; H 3.417 -1.092 2.871; H 1.059 0.172 3.152; H -0.831 -1.470 2.297; H 0.352 -3.666 1.245; H 2.962 -3.422 1.574; Cl 0.695 2.014 -1.124; Cl -1.399 1.180 1.547; O 2.037 -0.407 0.025; H 2.449 -0.845 1.179; H 2.632 0.243 -0.352"}}, "rates": {"method": "Transition-state theory for this one path, with no tunnelling or recrossing, for a free precursor molecule in 100 Pa of the co-reactant. It's capped where the step or its reverse would outrun the collisions of hard spheres 5 Å across. Where the two bind by over about 90 kJ/mol, most of the precursor can be held as their complex, and reacts more slowly than this. It's the forward rate alone, in the high-pressure limit, so a small molecule at a reactor's pressure can be far slower, and a surface far faster. The rates aren't checked against measurements, and an error of 10 kJ/mol changes one 8-fold at 300 °C. The methods share their entropies, whose error can be tenfold too, and isn't in the spread.", "200 °C": {"log10_of_the_rate_per_s": {"ωB97M-V": -8.0, "PBE0-D3(BJ)": -7.0, "r²SCAN-D4": -5.3, "ωB97M(2)": -8.9, "CCSD(T)": -8.9}, "spread_across_methods_in_powers_of_ten": 3.6, "in_ωB97M-V": {"set_by": "the saddle", "ΔH_kJ_per_mol": 95, "log10_of_the_prefactor_of_exp(−ΔH/RT)_per_s": 2.5}}, "300 °C": {"log10_of_the_rate_per_s": {"ωB97M-V": -6.2, "PBE0-D3(BJ)": -5.3, "r²SCAN-D4": -3.9, "ωB97M(2)": -6.9, "CCSD(T)": -6.9}, "spread_across_methods_in_powers_of_ten": 3.0, "in_ωB97M-V": {"set_by": "the saddle", "ΔH_kJ_per_mol": 96, "log10_of_the_prefactor_of_exp(−ΔH/RT)_per_s": 2.6}}, "400 °C": {"log10_of_the_rate_per_s": {"ωB97M-V": -4.8, "PBE0-D3(BJ)": -4.1, "r²SCAN-D4": -2.9, "ωB97M(2)": -5.4, "CCSD(T)": -5.4}, "spread_across_methods_in_powers_of_ten": 2.5, "in_ωB97M-V": {"set_by": "the saddle", "ΔH_kJ_per_mol": 97, "log10_of_the_prefactor_of_exp(−ΔH/RT)_per_s": 2.7}}}, "species": [{"species": "ZrCp2Cl2", "name": "dichlorobis(cyclopentadienyl)zirconium", "formula": "C10H10Cl2Zr", "spin": "singlet", "starts_relaxed": {"by the learned potential": 32, "by DFT, until clearly higher": 1}, "in_PBE0-D3(BJ)": {"bonds_to_the_centre": [{"ligand": "Cp", "count": 2, "binds": "by 5 of its 5 possible donor atoms", "distances_Å": {"Zr–C": [2.493, 2.501, 2.518, 2.531, 2.534]}, "sum_of_those_bonds'_orders": 1.29, "ligand's_intrinsic_charge_e": -0.2}, {"ligand": "Cl", "count": 2, "distances_Å": {"Zr–Cl": 2.417}, "bond_order": 0.85, "relaxed_force_constant_N_per_m": 170, "ligand's_intrinsic_charge_e": -0.42}], "angles_degrees": {"Cl–Zr–Cl": [100], "Cl–Zr–Cp": [105, 107], "Cp–Zr–Cp": [129]}, "centre's_charge_e": {"intrinsic": 1.25, "Bader": 2.18}, "dipole_moment_D": 4.56, "highest_filled_level_eV": -6.99, "orbital_gap_eV": 5.2, "zero_point_energy_kJ_per_mol": 452.9, "entropy_at_298_K_J_per_mol_K": 470, "strongest_harmonic_infrared_bands_[cm⁻¹,km/mol]": [[285, 21], [354, 81], [362, 37], [831, 336], [1043, 28]], "atoms_Å": "Zr 0.000 0.000 0.000; C -2.323 0.314 -0.920; C -2.142 -1.066 -0.729; C -1.140 -1.504 -1.630; C -0.732 -0.391 -2.394; C -1.444 0.733 -1.945; H -2.987 0.953 -0.359; H -2.672 -1.684 -0.021; H -0.772 -2.513 -1.734; H 0.037 -0.392 -3.148; H -1.317 1.747 -2.290; C 1.544 -0.577 1.920; C 0.311 -0.244 2.502; C -0.642 -1.199 2.090; C 0.023 -2.151 1.279; C 1.369 -1.762 1.169; H 2.458 -0.009 1.996; H 0.111 0.625 3.107; H -1.684 -1.214 2.369; H -0.425 -3.021 0.825; H 2.130 -2.257 0.587; Cl 2.079 0.301 -1.195; Cl -0.395 2.260 0.760"}}, {"species": "H2O", "name": "water", "formula": "H2O", "smiles": "O", "spin": "singlet"}, {"species": "ZrCpCl2(OH)", "name": "dichloro(cyclopentadienyl)(hydroxo)zirconium", "formula": "C5H6Cl2OZr", "spin": "singlet", "starts_relaxed": {"by the learned potential": 32, "by DFT, until clearly higher": 2}, "in_PBE0-D3(BJ)": {"bonds_to_the_centre": [{"ligand": "Cp", "count": 1, "binds": "by 5 of its 5 possible donor atoms", "distances_Å": {"Zr–C": [2.497, 2.499, 2.502, 2.514, 2.514]}, "sum_of_those_bonds'_orders": 1.22, "ligand's_intrinsic_charge_e": -0.25}, {"ligand": "Cl", "count": 2, "distances_Å": {"Zr–Cl": 2.375}, "bond_order": 0.92, "relaxed_force_constant_N_per_m": 203, "ligand's_intrinsic_charge_e": -0.4}, {"ligand": "OH", "count": 1, "distances_Å": {"Zr–O": 1.908}, "bond_order": 1.09, "relaxed_force_constant_N_per_m": 357, "ligand's_intrinsic_charge_e": -0.33}], "angles_degrees": {"Cl–Zr–Cl": [107], "Cl–Zr–Cp": [112], "Cl–Zr–O": [105, 106], "Cp–Zr–O": [115]}, "centre's_charge_e": {"intrinsic": 1.38, "Bader": 2.38}, "dipole_moment_D": 4.59, "highest_filled_level_eV": -7.68, "orbital_gap_eV": 6.13, "zero_point_energy_kJ_per_mol": 262.4, "entropy_at_298_K_J_per_mol_K": 438, "strongest_harmonic_infrared_bands_[cm⁻¹,km/mol]": [[386, 133], [404, 200], [702, 120], [833, 162], [3989, 227]], "atoms_Å": "Zr 0.000 0.000 0.000; C -0.426 1.859 1.637; C 0.114 2.450 0.471; C 1.448 2.013 0.339; C 1.726 1.135 1.407; C 0.567 1.048 2.214; H -1.437 1.979 1.993; H -0.413 3.105 -0.207; H 2.127 2.279 -0.455; H 2.651 0.605 1.573; H 0.457 0.433 3.093; Cl -2.335 0.095 -0.426; Cl 0.419 -2.077 1.073; O 0.822 -0.137 -1.716; H 1.421 0.147 -2.399"}}, {"species": "CpH", "name": "cyclopentadiene", "formula": "C5H6", "smiles": "C1=CCC=C1", "spin": "singlet"}], "run_times": ["search over shapes, conformers and spins, with the learned potential OrbMol-v2, 4 runs (3 to 23 atoms): 13 to 112 s each on 4 vCPUs (AMD EPYC, Intel Xeon).", "PBE0-D3(BJ) relaxations and vibrations, in the DFT code (23 atoms): 294 s on 16 vCPUs (AMD EPYC).", "single points in four functionals, with PBE0's charges and bond orders, in the DFT code, 2 runs (23 to 26 atoms): 167 to 237 s each on 16 vCPUs (AMD EPYC).", "PBE0-D3(BJ) relaxations and vibrations, in the DFT code, 2 runs (3 to 11 atoms): 7 to 23 s each on 4 vCPUs (AMD EPYC).", "single points in four functionals, with PBE0's charges and bond orders, in the DFT code, 2 runs (3 to 11 atoms): 13 to 40 s each on 4 vCPUs (AMD EPYC).", "PBE0-D3(BJ) relaxations and vibrations, in the DFT code (15 atoms): 387 s on 8 vCPUs (AMD EPYC).", "single points in four functionals, with PBE0's charges and bond orders, in the DFT code (15 atoms): 150 s on 8 vCPUs (AMD EPYC).", "PBE0 single points without and with spin–orbit coupling, in the DFT code, 3 runs (15 to 26 atoms): 19 to 50 s each on 8 vCPUs (AMD EPYC).", "CCSD(T) in a triple-zeta basis, and MP2 in a quadruple-zeta one, in the DFT code (23 atoms): 44 s on one H200.", "PBE0 single points without and with spin–orbit coupling, in the DFT code, 2 runs (3 to 11 atoms): 3 to 6 s each on 4 vCPUs (AMD EPYC).", "CCSD(T) in a triple-zeta basis, and MP2 in a quadruple-zeta one, in the DFT code (3 atoms): 3 s on 4 vCPUs (AMD EPYC).", "CCSD(T) in a triple-zeta basis, and MP2 in a quadruple-zeta one, in the DFT code (15 atoms): 540 s on 16 vCPUs (AMD EPYC).", "CCSD(T) in a triple-zeta basis, and MP2 in a quadruple-zeta one, in the DFT code (11 atoms): 24 s on 8 vCPUs (AMD EPYC).", "search for the saddle point, with the learned potential OrbMol-v2 (26 atoms): 512 s on 4 vCPUs (AMD EPYC).", "PBE0-D3(BJ) saddle search and vibrations, in the DFT code (26 atoms): 287 s on 16 vCPUs (AMD EPYC).", "CCSD(T) in a triple-zeta basis, and MP2 in a quadruple-zeta one, in the DFT code (26 atoms): 76 s on one H100."]}